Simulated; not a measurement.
{"formula": "CaMgPd2Al2", "space_group": "P-3m1", "property": "Bader charges", "method": {"name": "r²SCAN, with Bader's analysis of the density", "program": "our DFT code", "known_error": "In our tests on over 100 crystals, our DFT code's and VASP's mean charges of an element differed by 0.01 e in the median, and by about 0.3 e at most, in perchlorates, where our DFT code's match a calculation with all the electrons."}, "notes": ["A Bader charge is not an oxidation state: in a salt it's usually smaller, and in an alloy it also counts how the atoms share the space.", "Our own script averages the atoms' charges, and gives any maximum of the density on a bond between two like atoms of a non-metal or metalloid to those atoms.", "Electrons between the atoms, as in an electride, count as an atom's unless the density has a maximum there."], "structure": {"cell": {"a": 4.392, "c": 6.982}, "sites": [["Ca", "1a", 0, 0, 0], ["Mg", "1b", 0, 0, 0.5], ["Pd", "2d", "1/3", "2/3", 0.3162], ["Al", "2d", "1/3", "2/3", 0.6929]], "relaxed_in": "r²SCAN", "starting_structure": "a calculated one from the Alexandria database"}, "values": {"mean_charges_e": {"Ca": 1.43, "Mg": 1.58, "Pd": -2.51, "Al": 1.01}, "mean_basin_volumes_Å3": {"Ca": 15.0, "Mg": 5.7, "Pd": 33.5, "Al": 14.4}}, "ground_state": {"method": "r²SCAN", "program": "our DFT code", "energy_above_hull_meV_per_atom": 62, "magnetic_order": "none"}, "run_times": {"this_property": ["Our DFT code, r²SCAN single point with Bader charges (6 atoms, 847 k-points): 24 s on 4 vCPUs (Intel Xeon)."]}}